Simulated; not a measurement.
{"formula": "Rb2Np3ZrO12", "space_group": "R-3m", "property": "refractive index and optical absorption", "method": {"name": "r²SCAN by independent particles, moved to HSE06's gap, without excitons, local fields, phonons or spin–orbit coupling", "program": "dft", "known_error": "We have no test on magnets, and in our tests on 54 other crystals with direct gaps over 1.2 eV, it missed the refractive index measured below the gap by 3% on average."}, "notes": ["Spin–orbit coupling, which is left out, splits a partly filled f shell, and may change the gap and this spectrum markedly.", "The onsets share the error of HSE06's gap. We have no test on such magnets, and in our tests on four magnetic dioxides of actinides HSE06 missed the measured gap by 0.3 eV on average.", "The remaining notes are on the crystal's structure and ground state.", "A partly filled 5f shell has several states in r²SCAN, and a calculation can end in one that is up to 0.1 eV per atom above the lowest, with another gap and another ranking of the magnetic orders.", "The ground state's moments on neptunium are the spins alone, without the orbital moments that spin–orbit coupling brings. The real moments on neptunium, and their order, may be quite different, or they may vanish.", "r²SCAN puts the filled 5f levels of neptunium too high and the empty ones too low, so the real gap may be much wider than r²SCAN's, as it was by 1.5 to 2 eV in our tests of three dioxides.", "With spin–orbit coupling a gap in r²SCAN is usually too narrow, so it needn't be nearer the real one than the gap without.", "r²SCAN can choose the wrong magnetic order, or give one to a crystal that really has none."], "caution": "Some of these results are doubtful; see the notes after them.", "structure": {"cell": {"a": 7.834, "c": 18.412}, "sites": [["Rb", "6c", 0, 0, 0.3733], ["Np", "9d", 0.5, 0, 0.5], ["Zr", "3a", 0, 0, 0], ["O", "18h", 0.1283, 0.8717, 0.19], ["O", "18h", 0.1279, 0.8721, 0.9371]], "relaxed_in": "r²SCAN", "starting_structure": "a calculated one from the Alexandria database"}, "values": {"refractive_index_at_long_wavelengths": 1.99, "electronic_permittivity": 3.98, "refractive_index_at_589_nm": 2.06, "refractive_index_at_589_nm_by_polarisation": {"across c": 2.07, "along c": 2.05}, "birefringence_at_long_wavelengths": 0.007, "birefringence_at_589_nm": 0.02, "abbe_number": 21, "onset_of_direct_absorption_at_1_per_μm_eV": 4.21, "onset_above_band_gap_eV": 0.73, "onset_of_direct_absorption_at_10_per_μm_eV": 4.48, "direct_absorption_at_589_nm_per_μm": 0, "efficiency_of_an_ideal_solar_cell_0.5_μm_thick_by_direct_absorption_percent": 0.1}, "ground_state": {"method": "r²SCAN", "program": "dft", "energy_above_hull_meV_per_atom": 40, "magnetic_order": "antiferromagnetic", "kind_of_order_is_decided_in_this_method": false}, "notes_on_the_results": {"notes": ["Every transition is moved up by 1.82 eV, which makes the least direct gap 3.51 eV, as in HSE06. The band gap in HSE06 is 3.48 eV, and without phonons nothing is absorbed between the two.", "The transition across r²SCAN's least direct gap is forbidden or nearly so: its Kane energy 2|p|²/m is under 0.01 eV. The first transition at that point whose mean Kane energy is 1 eV or more lies 1.42 eV higher.", "Direct absorption that is under 1 per μm, but can still matter in a thick piece, begins at the least direct gap of 3.51 eV.", "Some polarisation reaches 1 per μm at 4.20 eV, and at 4.37 eV all of them do, a spread of 0.17 eV. By axis, it is first reached at 4.20 eV across c and 4.37 eV along c.", "Up to 11 eV, the mean ε₂, smoothed by 0.1 eV, has peaks of 4.4 at 4.9 eV, 4.7 at 8.1 eV and 2.2 at 10.6 eV.", "The shift exceeds the gap that it corrects, so the strength of the absorption near the edge is uncertain. Where that absorption is strong, the index is uncertain too, even at long wavelengths. In a magnet one shift for all transitions is crude, and those within an ion's own shell, which colour many such crystals, are missing. With Np, spin–orbit coupling could lower the edge by anything from almost nothing to about 1.2 eV, and no value from this spectrum is corrected for that. If p, d or f levels of Np form a band edge, spin–orbit coupling mixes them, which can brighten a weak or forbidden transition, though not one that parity forbids, and can shrink the spread between polarisations. r²SCAN misplaces the f levels of Np, so the transitions from or to them are unreliable.", "The order of its spins splits polarisations that the given structure makes alike, so the spread of the onsets is unsure, and the birefringence may owe something to that order.", "The remaining notes are on the crystal's structure and ground state.", "The magnetic order is undecided, since the lowest states are too close to rank with confidence.", "The ground state's band edges weren't searched for again with spin–orbit coupling, so its gap with that may be too wide."]}, "run_times": {"this_property": ["HSE06 single point with band energies, 2 runs (36 atoms, 16 k-points, bands at 4 k-points, spin-polarised): 9.3 to 11 min each on 32 vCPUs (Intel Xeon).", "PBEsol+U single point, 2 runs (36 atoms, 4 k-points, spin-polarised): 32 to 43 s each on 4 vCPUs (Intel Xeon).", "PBEsol+U search for the lowest filling of the orbitals (36 atoms, 4 k-points, spin-polarised, light settings): 88 s on 4 vCPUs (Intel Xeon).", "r²SCAN single point with independent-particle optics, 2 runs (36 atoms, 64 k-points, spin-polarised): 1.9 min (1 k-point for the optics, 137 empty bands) and 2.7 h (211 empty bands, k·p interpolation between the k-points) on 16 vCPUs (Intel Xeon).", "Together these used 56 vCPU-hours."]}}